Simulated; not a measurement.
{"formula": "BaAg2Nb2O7", "space_group": "Imm2", "property": "relaxed structure and formation energy", "method": {"name": "r²SCAN", "program": "dft", "known_error": "On oxides and halides in our tests, it missed measured formation enthalpies by 0.07 eV per atom and volumes by 1% on average. Its competing phases and elements may have used any of our builds. Put on one zero, their energies agreed within 0.13 meV per atom in nine of ten, but about one magnetic run in fifty ended in another state."}, "notes": ["A learned potential took the relaxation's first steps, and DFT finished it. No distortion of lower symmetry was looked for, except any that an order of spins or orbitals brings, so the crystal may be unstable against one.", "The hull is built from a list of measured and predicted phases of these elements, in the same method. Most of those were relaxed by a learned potential and then loosely by DFT, which in a few left the potential's cell as it was.", "In our tests the cohesive energies of 22 transition metals missed by 0.4 eV per atom on average, and a compound carries its elements' errors in proportion.", "A label such as O1 counts that element's sites, in the structure's order.", "The formation energy is relative to fcc Ag, bcc Ba, bcc Nb and O₂ molecules.", "Our list of phases has no other structure of this formula, so none was compared.", "r²SCAN puts Cu's and Ag's filled d levels too high, so such a compound's gap is typically 0.8 to 1.5 eV too narrow, and can close."], "values": {"formation_energy_eV_per_atom": -2.313, "energy_above_hull_meV_per_atom": 65, "cohesive_energy_eV_per_atom": 5.69, "band_gap_eV": 1.8, "gap_is_direct": true, "least_direct_gap_eV": 1.8, "density_g_per_cm3": 6.23, "volume_Å3_per_atom": 14.45, "magnetic_order": "none", "dimensions_of_bonding": 3, "is_polar": true, "nearest_neighbours_Å": {"Nb–O": 1.89, "Ag–O": 2.23, "Ba–O": 2.77}, "neighbours": {"Ag": "3 O (1 at 2.23 and 2 at 2.31 Å) and 4 Ag at 2.96 Å [AgO₃ trigonal plane]", "Ba": "12 O at 2.77 to 2.88 Å [BaO₁₂ cuboctahedron]", "Nb": "6 O at 1.89 to 2.16 Å [NbO₆ octahedron, uneven bonds, angles 82 to 99°]", "O1": "2 Nb at 2.14 Å (174° apart) and 4 Ba (2 at 2.79 and 2 at 2.88 Å)", "O2": "2 Nb at 2.00 Å (168° apart) and 2 Ba at 2.77 and 2.88 Å", "O3": "1 Nb at 1.89 Å and 3 Ag (1 at 2.23 and 2 at 2.31 Å)", "O4": "2 Nb at 1.89 and 2.16 Å (170° apart) and 2 Ba at 2.80 Å"}, "shortest_distances_of_other_pairs_Å": {"Ag–Nb": 3.51, "Ba–Nb": 3.52, "Ba–Ba": 3.98, "Nb–Nb": 3.98}, "lowest_mixture_of_other_formulas": [{"formula": "BaNb2O6", "space_group": "P2_1/c", "share_of_atoms": 0.75, "formation_energy_eV_per_atom": -3.121, "structure_is_from": "the Materials Project"}, {"formula": "Ag2O", "space_group": "Pn-3m", "share_of_atoms": 0.25, "formation_energy_eV_per_atom": -0.148, "structure_is_from": "the Materials Project"}], "energy_above_that_mixture_meV_per_atom": 65}, "structure": {"cell": {"a": 3.979, "b": 21.603, "c": 4.034}, "sites": [["Ag", "4d", 0, 0.2298, 0], ["Ba", "2a", 0, 0, 0.3358], ["Nb", "4d", 0, 0.401, 0.3511], ["O", "2b", 0, 0.5, 0.321], ["O", "4d", 0, 0.0915, 0.8177], ["O", "4d", 0, 0.3138, 0.3217], ["O", "4d", 0, 0.4089, 0.8171]], "relaxed_in": "r²SCAN", "before_relaxation": {"source": "a calculated one from the Alexandria database", "space_group": "Imm2", "cell": {"a": 4.024, "b": 21.871, "c": 4.135}, "sites": [["Ag", "4d", 0, 0.2312, 0], ["Ba", "2a", 0, 0, 0.3494], ["Nb", "4d", 0, 0.4016, 0.367], ["O", "2b", 0, 0.5, 0.3276], ["O", "4d", 0, 0.0909, 0.8253], ["O", "4d", 0, 0.3137, 0.3292], ["O", "4d", 0, 0.4092, 0.8233]]}}, "notes_on_the_results": {"notes": ["Through its 3 O, Ag shares corners with 6 Ag (Ag–O–Ag 81 to 118°) and 3 Nb. Through its 12 O, Ba shares faces with 4 Ba and 8 Nb, and corners with 4 Ba. Through its 6 O, Nb shares faces with 4 Ba, and corners with 3 Ag and 5 Nb (Nb–O–Nb 168 to 174°).", "No moments survive from a start with parallel spins.", "The band gap is direct, at Γ."]}, "run_times": {"relaxation_and_ground_state": ["The learned potential PET-MAD, first guess at the structure, which DFT may not use (12 atoms): 12 s on 4 vCPUs (Intel Xeon).", "r²SCAN single point, 2 runs (12 atoms): 18 s (64 k-points, spin-polarised) and 27 s (240 k-points) on 4 vCPUs (AMD EPYC).", "r²SCAN relaxation (12 atoms, 64 k-points, 7 steps): 24 s on 4 vCPUs (AMD EPYC).", "r²SCAN single point with band energies, 2 runs (12 atoms, 64 k-points): 14 s (bands at 4 k-points) and 27 s (bands at 84 k-points) on 4 vCPUs (AMD EPYC).", "Together these used 8.1 vCPU-minutes."]}}